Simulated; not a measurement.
{"formula": "Y4RuIn", "space_group": "F-43m", "property": "Bader charges", "method": {"name": "r²SCAN, with Bader's analysis of the density", "program": "our DFT code", "known_error": "In our tests on over 100 crystals, our DFT code's and VASP's mean charges of an element differed by 0.01 e in the median, and by about 0.3 e at most, in perchlorates, where our DFT code's match a calculation with all the electrons."}, "notes": ["Sites are numbered by element in the order of the structure's list, and are given only where an element's atoms differ by 0.05 e or more.", "A Bader charge is not an oxidation state: in a salt it's usually smaller, and in an alloy it also counts how the atoms share the space.", "Our own script averages the atoms' charges, and gives any maximum of the density on a bond between two like atoms of a non-metal or metalloid to those atoms.", "Electrons between the atoms, as in an electride, count as an atom's unless the density has a maximum there."], "values": {"mean_charges_e": {"Y": 1.14, "Ru": -2.83, "In": -1.67}, "charges_of_unlike_sites_e": {"Y1": 1.34, "Y2": 0.91, "Y3": 1.24}, "mean_basin_volumes_Å3": {"Y": 21.1, "Ru": 36.8, "In": 36.9}, "electrons_outside_the_atoms_per_formula_unit": 0.07}, "structure": {"cell": {"a": 13.652}, "sites": [["Y", "16e", 0.0978, 0.0978, 0.0978], ["Y", "24f", 0.3084, 0, 0], ["Y", "24g", 0.5579, 0.25, 0.25], ["Ru", "16e", 0.8885, 0.8885, 0.8885], ["In", "16e", 0.3324, 0.3324, 0.3324]], "relaxed_in": "r²SCAN", "starting_structure": "a calculated one from the Alexandria database"}, "ground_state": {"method": "r²SCAN", "program": "our DFT code", "energy_above_hull_meV_per_atom": 6, "magnetic_order": "none"}, "notes_on_the_results": {"notes": ["The density has maxima away from the nuclei, whose 0.07 electrons per formula unit belong to no atom."]}, "run_times": {"this_property": ["Our DFT code, r²SCAN single point with Bader charges (24 atoms, 5×5×5 k-mesh): 77 s on 4 vCPUs (Intel Xeon)."]}}